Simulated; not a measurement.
{"formula": "NaInAs2O7", "space_group": "C2/c", "property": "refractive index and optical absorption", "method": {"name": "r²SCAN by independent particles, moved to HSE06's gap, without excitons, local fields, phonons or spin–orbit coupling", "program": "dft", "known_error": "In our tests on 54 crystals with direct gaps over 1.2 eV, it missed the refractive index measured below the gap by 3% on average, while Abbe numbers were about a quarter too high, and absorption near the edge was often only half the measured."}, "notes": ["The remaining notes are on the crystal's structure and ground state.", "The gap in r²SCAN is typically 20 to 30% too narrow, by our tests."], "values": {"refractive_index_at_long_wavelengths": 1.72, "electronic_permittivity": 2.97, "refractive_index_at_589_nm": 1.75, "refractive_index_at_589_nm_by_polarisation": {"nearly perpendicular to the ab plane": 1.73, "at 6° from a": 1.75, "along b": 1.76}, "birefringence_at_long_wavelengths": 0.023, "birefringence_at_589_nm": 0.023, "abbe_number": 45, "onset_of_direct_absorption_at_1_per_μm_eV": 5.07, "onset_above_band_gap_eV": 0.44, "onset_of_direct_absorption_at_10_per_μm_eV": 5.93, "direct_absorption_at_589_nm_per_μm": 0, "efficiency_of_an_ideal_solar_cell_0.5_μm_thick_by_direct_absorption_percent": 0.0}, "structure": {"cell": {"a": 10.313, "b": 8.715, "c": 13.946, "beta": 110.05}, "sites": [["Na", "8f", 0.0984, 0.1402, 0.1214], ["In", "8f", 0.1378, 0.2649, 0.6397], ["As", "8f", 0.1232, 0.4575, 0.4235], ["As", "8f", 0.1687, 0.0767, 0.8657], ["O", "8f", 0.0242, 0.0921, 0.8947], ["O", "8f", 0.0231, 0.4631, 0.6498], ["O", "8f", 0.0921, 0.2963, 0.478], ["O", "8f", 0.1756, 0.0963, 0.3157], ["O", "8f", 0.1923, 0.4025, 0.0197], ["O", "8f", 0.195, 0.2269, 0.8008], ["O", "8f", 0.2434, 0.4342, 0.3698]], "relaxed_in": "r²SCAN", "starting_structure": "a measured one from the Crystallography Open Database"}, "ground_state": {"method": "r²SCAN", "program": "dft", "energy_above_hull_meV_per_atom": 0, "magnetic_order": "none"}, "notes_on_the_results": {"notes": ["Every transition is moved up by 1.21 eV, which makes the least direct gap 4.63 eV, as in HSE06. That is also its band gap.", "The transition across r²SCAN's least direct gap, at Γ, is forbidden or nearly so: its Kane energy 2|p|²/m is under 0.01 eV. The first transition at that point whose mean Kane energy is 1 eV or more lies 0.42 eV higher.", "Direct absorption that is under 1 per μm, but can still matter in a thick piece, begins at the least direct gap of 4.63 eV.", "Some polarisation reaches 1 per μm at 5.01 eV, and at 5.33 eV all of them do, a spread of 0.32 eV. The first polarisation lies at 18° from c and the last at 46° from a, 82° apart.", "Up to 12 eV, the mean ε₂, smoothed by 0.1 eV, has peaks of 2.4 at 8.6 eV and 3.4 at 11.3 eV.", "The onsets share the error of HSE06's gap. In our tests on crystals other than halides to which it gave 4 to 6 eV, HSE06 missed 14 measured band gaps by 0.4 eV on average, nearly always too narrow, and 28 edges of absorption by as much, either way."]}, "run_times": {"this_property": ["HSE06 single point with band energies (44 atoms, 9 k-points, bands at 6 k-points): 43 s on 16 vCPUs (AMD EPYC).", "r²SCAN single point with independent-particle optics (44 atoms, 30 k-points, 316 bands, k·p interpolation between the k-points): 70 s on 16 vCPUs (AMD EPYC).", "r²SCAN single point with independent-particle optics (44 atoms, 30 k-points, 1 k-point for the optics, 68 empty bands): 27 s on 16 vCPUs (AMD EPYC).", "Together these used 37 vCPU-minutes."]}}